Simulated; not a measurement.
{"property": "adsorption energy", "adsorbate": "F2", "adsorbate_name": "fluorine", "adsorbate_formula": "F2", "surface": "bare W(110)", "series": ["Adsorption of the halogens on bare W(110), changing the halogen", "Adsorption of fluorinating gases on bare W(110), changing the gas", "Adsorption of F2 on the close-packed faces of bare metals, changing the metal", "Adsorption of F2 on the metals, nitrides and oxides that meet in selective deposition, changing the surface"], "definition": "The energy of the slab with one adsorbate, less those of the relaxed clean slab and the free adsorbate, so that a negative one means binding. It has no zero-point, thermal or spin–orbit term.", "method": "Plane-wave PAW DFT, with a dipole correction and Gaussian smearing of 0.2 eV, extrapolated to none. r²SCAN+rVV10 relaxed the slabs at a cutoff of 570 eV with a Γ-centred 3×3 mesh. rev-vdW-DF2, vdW-DF2 and RPBE each relaxed the lowest structure and its references again, with no search of its own (so a looser form may be lower in it) and with the slab scaled to its own lattice, at 510 eV (570 for vdW-DF2). The free adsorbate is in a box, at Γ with 0.01 eV of smearing. The DFT code's cutoffs are the middle of a smooth edge, and its single points have its search for lower electronic states. The slab's runs have no spin.", "slab": "The slab was cut from the bulk crystal, with 4 atomic layers. The lowest 2 are held at the bulk's places. Its cell has 64 W, and one adsorbate on one side, which is 0.88 per nm².", "search": "The learned potential PET-MAD with D3 and another learned potential proposed poses from 208 starts and 24 further moves. DFT took a few steps in 6 trials, and went on to relax 3. The search was for the whole molecule, and didn't look for its reactions, whose products may lie much lower. Starts were put in contact, so a barrier may lie between the gas and a structure here.", "known_errors": "Against 21 measured energies of atoms, CH₃, CO and NO on late transition metals, most at a higher coverage than ours, r²SCAN+rVV10 failed our check. It missed them by 0.55 eV on average (23% of their mean), always binding too strongly, and changes between like cases by 0.14 eV (38%). The other methods' errors in the energies were 20% in rev-vdW-DF2, 8% in vdW-DF2 and 8% in RPBE. For CO and NO alone r²SCAN+rVV10's error was 51%, and it put CO on another site on 4 of 5 metals where it is measured on top. None of those adsorbates had F. Against the RPA on its own structures, on Cu, Ru, Mo and TiN, r²SCAN+rVV10 bound molecules more strongly by 0.42 eV on average (44%, in 38 cases), and atoms and radicals by 0.45 eV (12%, in 17). rev-vdW-DF2 did so by 21% and 13%. In 70 random cases, two searches that were at least as thorough as this one differed by over 0.05 eV in five (by up to 1.2 eV, or about 50%), and in a sixth only one of them found a minimum with the molecule whole. So a lower structure is missed in a few per cent or more. In 25 cases, 1.3 to 2 times the area moved the energy by 0.02 eV on average (1%), and 0.19 at most. On ten metallic faces two more held layers moved CO's and O's energies by 0.06 eV on average (2%), and by 0.13 at most.", "outcome": "No start stayed whole when DFT relaxed it, even one that began with no bond to the surface, so there is no value for the whole adsorbate. The rest is for the lowest product of those starts or of the same at other sites, which needn't be the lowest that there is.", "energy_of_that_product_eV": {"r²SCAN+rVV10": -8.39, "rev-vdW-DF2": -7.86, "vdW-DF2": -7.93, "RPBE": -7.22}, "agreement": "The 4 functionals agree on the sign. They span 1.17 eV, or 14% of r²SCAN+rVV10's value.", "in_r²SCAN+rVV10": {"geometry": {"about": "A bond here is a distance within 0.4 Å of the sum of two covalent radii, or 0.3 Å with H.", "binding": "It is split into 2 × F (bonded to the surface's W). Within the adsorbate 1 F–F bond opened.", "bonds_to_the_surface": {"adsorbate F to surface W": {"ang": [2.11, 2.11, 2.12, 2.12], "bond_index_ICOBI": [0.31, 0.31, 0.3, 0.3]}}, "height_of_its_lowest_F_over_the_outermost_W_ang": 1.62, "largest_move_in_the_slab_but_for_H_ang": {"W": 0.1}, "shortest_distance_to_its_periodic_images_ang": 8.36}, "rVV10's_term_within_the_whole_eV": -0.17, "bader_charges_e": {"net_on_the_adsorbate's_atoms": -1.44, "at_its_closest_bonds_before_and_after": {"adsorbate F": [0.0, -0.72], "surface W": [-0.06, 0.23]}}, "dipole_of_the_free_adsorbate_debye": 0.0, "work_function_clean_and_covered_eV": [4.99, 5.06], "d_band_centre_of_the_clean_site_from_the_fermi_level_eV": {"W": 0.0}, "structure": {"about": "In Å, from the slab's nearest atom, with z along the outward normal.", "cell_ang": [[10.951, 0.0, 0.0], [-3.65, 10.325, 0.0], [0.0, 0.0, 24.0]], "adsorbate": ["F 0.32 -1.34 1.59", "F -2.27 -1.39 1.60"], "nearest_atoms_of_the_slab": ["W 0.00 0.00 0.00", "W -1.94 -2.73 0.00", "W 0.90 -2.65 0.02", "W -2.83 -0.08 0.03", "W -4.68 -2.68 -0.08", "W 2.74 -0.04 -0.07", "W -5.51 -0.10 -0.05", "W 3.58 -2.63 -0.05", "W -0.97 -1.36 -2.16", "W -3.69 -1.36 -2.19"]}}, "as_the_other_functionals_relaxed_it": {"rev-vdW-DF2": {"lattice_longer_by_percent": 0.3, "bond_from_its_F_to_W_ang": 2.13}, "vdW-DF2": {"lattice_longer_by_percent": 2.7, "bond_from_its_F_to_W_ang": 2.18}, "RPBE": {"lattice_longer_by_percent": 1.1, "bond_from_its_F_to_W_ang": 2.16}}, "orbital_levels_from_the_vacuum_eV": {"about": "An empty level within 1.2 eV of the vacuum is left out.", "r²SCAN+rVV10": {"free_adsorbate": {"highest_filled": -9.88, "lowest_empty": -5.14}}}, "runs_below": "They are those on the slab with its adsorbate, and any that ran out of memory. The references' had like inputs, and are left out with their warnings. The first steps were stopped after six on purpose, which the DFT code can call a failure.", "run_times": ["relaxations with a learned potential, and not DFT (66 atoms): 24 s on one shared H100.", "search for poses with the learned potential PET-MAD-S 1.6.0 and D3 (66 atoms): 636 s on 16 vCPUs (AMD EPYC).", "r²SCAN+rVV10 first steps from several poses in the DFT code, 2 runs (66 atoms): 705 to 1,087 s each on 8 vCPUs (AMD EPYC).", "r²SCAN+rVV10 relaxation (66 atoms): 1,151 s on 8 vCPUs (AMD EPYC).", "r²SCAN+rVV10 single point, 2 runs (66 atoms): 329 to 658 s each on 8 vCPUs (AMD EPYC).", "rev-vdW-DF2 relaxation (66 atoms): 293 s on 8 vCPUs (Intel Xeon).", "rev-vdW-DF2 single point (66 atoms): 78 s on 8 vCPUs (AMD EPYC).", "vdW-DF2 relaxation (66 atoms): 302 s on 8 vCPUs (AMD EPYC).", "vdW-DF2 single point (66 atoms): 185 s on 8 vCPUs (Intel Xeon).", "RPBE relaxation (66 atoms): 196 s on 8 vCPUs (Intel Xeon).", "RPBE single point (66 atoms): 85 s on 8 vCPUs (Intel Xeon)."]}